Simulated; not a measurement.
{"formula": "Mg30AlTiO32", "space_group": "P4/mmm", "property": "Bader charges", "method": {"name": "r²SCAN+U (U = 1.4 eV on Ti), with Bader's analysis of the density", "program": "our DFT code", "known_error": "In our tests on over 100 crystals, our DFT code's and VASP's mean charges of an element differed by 0.01 e in the median, and by about 0.3 e at most, in perchlorates, where our DFT code's match a calculation with all the electrons."}, "notes": ["A Bader charge is not an oxidation state: in a salt it's usually smaller, and in an alloy it also counts how the atoms share the space.", "Our own script averages the atoms' charges, and gives any maximum of the density on a bond between two like atoms of a non-metal or metalloid to those atoms.", "The remaining notes are on the crystal's structure and ground state.", "In our tests on oxides, the gap in r²SCAN with a U missed measured ones by 0.5 eV on average, and was about as often too wide as too narrow.", "r²SCAN+U can choose the wrong magnetic order, or give one to a crystal that really has none."], "caution": "The crystal's structure or ground state is in some doubt; see the notes after the results.", "values": {"mean_charges_e": {"Mg": 1.74, "Al": 2.58, "Ti": 0.93, "O": -1.74}, "mean_basin_volumes_Å3": {"Mg": 4.5, "Al": 3.3, "Ti": 12.0, "O": 14.0}}, "structure": {"cell": {"a": 8.427, "c": 8.408}, "sites": [["Mg", "1a", 0, 0, 0], ["Mg", "1b", 0, 0, 0.5], ["Mg", "2e", 0, 0.5, 0.5], ["Mg", "2f", 0, 0.5, 0], ["Mg", "4j", 0.2498, 0.2498, 0], ["Mg", "4k", 0.2507, 0.2507, 0.5], ["Mg", "8s", 0.25, 0, 0.251], ["Mg", "8t", 0.25, 0.5, 0.2527], ["Al", "1c", 0.5, 0.5, 0], ["Ti", "1d", 0.5, 0.5, 0.5], ["O", "2g", 0, 0, 0.2481], ["O", "2h", 0.5, 0.5, 0.2223], ["O", "4i", 0, 0.5, 0.2447], ["O", "4l", 0.2516, 0, 0], ["O", "4m", 0.248, 0, 0.5], ["O", "4n", 0.2622, 0.5, 0], ["O", "4o", 0.2348, 0.5, 0.5], ["O", "8r", 0.2503, 0.2503, 0.2491]], "relaxed_in": "r²SCAN+U (U = 1.4 eV on Ti)", "starting_structure": "a calculated one from the Materials Project"}, "ground_state": {"method": "r²SCAN+U", "program": "our DFT code", "energy_above_hull_meV_per_atom": 47, "magnetic_order": "ferromagnetic", "kind_of_order_is_decided_in_this_method": false}, "notes_on_the_results": {"notes": ["The remaining notes are on the crystal's structure and ground state.", "The lowest calculated mixture of competing phases rests on the fitted energy of Ti, with which that metal's compounds are usually off by 0.1 eV for each of its atoms, and seldom by over 0.3. Alloys and other metal-rich compounds of Ti are left out in r²SCAN+U, and one of them might lower the mixture.", "The magnetic order is undecided, since the lowest states are too close to rank with confidence. The spins lie 8.4 Å or more apart and hardly couple, so they would be paramagnetic at all but the lowest temperatures.", "The gap depends on the order: in r²SCAN+U and on the same k-points, another state, with opposed spins and no net moment, has a gap that is 0.06 eV wider."]}, "run_times": {"this_property": ["Our DFT code, r²SCAN+U single point with Bader charges (64 atoms, 108 k-points, spin-polarised): 2.1 min on 16 vCPUs (Intel Xeon)."]}}